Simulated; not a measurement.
{"series": "Ions by the loss of Cl from MEtCl3, in the gas", "what_changes": "the central atom, M", "about": "These values are gathered from the members' own records, and the series may have further members that aren't given here. A pair of members is compared in the methods that have both. The methods disagree on it if two put it in opposite orders, each by more than any stated margin, and it's otherwise too close to tell if one is within that margin. Signs are counted likewise. A percentage is null where the mean size is within the margin. Agreement between methods doesn't show that they're right.", "quantities": [{"quantity": "the threshold at 0 K of dissociative attachment, with the electron on what is lost, in eV", "methods_and_checks": ["A threshold is the least energy that an electron has to bring for the parts at rest, with no barrier or resonance calculated, and a negative one means that the step gives out energy. Single points in PySCF, in a triple-zeta basis with diffuse functions (quadruple zeta for CCSD(T)), on ωB97X-D3(BJ) structures, with a shared spin–orbit shift and, unless the value is vertical, zero-point energy. A member may never have been made. Each ion has the lowest form that any start reached. Other isomers weren't searched for, and may lie lower. Thresholds of attachment aren't checked against measurements."], "members": [{"member": "e⁻ + TiEtCl3 → TiEtCl2 + Cl⁻", "note": "TiEtCl2 has 1 further Ti–C contact at a bonding distance (2.44 Å) and 1 further Ti–H contact at a bonding distance (2.06 Å).", "ωB97M-V": 0.49, "PBE0-D3(BJ)": 0.66, "r²SCAN-D4": 0.9, "B2GP-PLYP-D3(BJ)": 0.88, "CCSD(T)": 0.83}, {"member": "e⁻ + ZrEtCl3 → ZrEtCl2 + Cl⁻", "note": "ZrEtCl2 has 1 further Zr–C contact at a bonding distance (2.58 Å) and 1 further Zr–H contact at a bonding distance (2.15 Å).", "ωB97M-V": 1.48, "PBE0-D3(BJ)": 1.5, "r²SCAN-D4": 1.51, "B2GP-PLYP-D3(BJ)": 1.64, "CCSD(T)": 1.57}, {"member": "e⁻ + HfEtCl3 → HfEtCl2 + Cl⁻", "ωB97M-V": 1.87, "PBE0-D3(BJ)": 1.87, "r²SCAN-D4": 1.88, "B2GP-PLYP-D3(BJ)": 1.98, "CCSD(T)": 1.91}, {"member": "e⁻ + VEtCl3 → VEtCl2 + Cl⁻", "note": "VEtCl2 has 1 further V–C contact at a bonding distance (2.35 Å) and 1 further V–H contact at a bonding distance (1.95 Å). ωB97M-V is 0.37 eV from CCSD(T) for this value, so the main value is unsure. In the reference determinant of B2GP-PLYP-D3(BJ), VEtCl3 is a mixture of spins (⟨S²⟩ is 0.95, against 0.75 for a pure doublet), which makes B2GP-PLYP-D3(BJ) less sure.", "ωB97M-V": -0.42, "PBE0-D3(BJ)": -0.19, "r²SCAN-D4": 0.11, "B2GP-PLYP-D3(BJ)": -0.18, "CCSD(T)": -0.05}, {"member": "e⁻ + TaEtCl3 → TaEtCl2 + Cl⁻", "note": "The singlet of TaEtCl2 lies too close to its triplet to be sure of its spin.", "ωB97M-V": 1.11, "PBE0-D3(BJ)": 1.14, "r²SCAN-D4": 1.17, "B2GP-PLYP-D3(BJ)": 1.23, "CCSD(T)": 1.1}, {"member": "e⁻ + MoEtCl3 → MoEtCl2 + Cl⁻", "note": "MoEtCl2 has 1 further Mo–H contact at a bonding distance (2.10 Å).", "ωB97M-V": 0.12, "PBE0-D3(BJ)": 0.25, "r²SCAN-D4": 0.39, "B2GP-PLYP-D3(BJ)": 0.36, "CCSD(T)": 0.21}, {"member": "e⁻ + SiEtCl3 → SiEtCl2 + Cl⁻", "ωB97M-V": 1.3, "PBE0-D3(BJ)": 1.17, "r²SCAN-D4": 1.11, "B2GP-PLYP-D3(BJ)": 1.22, "CCSD(T)": 1.28}, {"member": "e⁻ + GeEtCl3 → GeEtCl2 + Cl⁻", "ωB97M-V": 0.42, "PBE0-D3(BJ)": 0.44, "r²SCAN-D4": 0.36, "B2GP-PLYP-D3(BJ)": 0.49, "CCSD(T)": 0.53}, {"member": "e⁻ + SnEtCl3 → SnEtCl2 + Cl⁻", "ωB97M-V": 0.17, "PBE0-D3(BJ)": 0.16, "r²SCAN-D4": 0.08, "B2GP-PLYP-D3(BJ)": 0.18, "CCSD(T)": 0.24}], "agreement": {"margin": 0.05, "all methods": {"on_each_member's_sign": {"agree": 8, "disagree": 1}, "on_each_pair's_order": {"agree": 32, "disagree": 1, "too_close_to_tell": 3}}, "PBE0-D3(BJ) against ωB97M-V": {"on_each_member's_sign": {"agree": 9, "disagree": 0}, "on_each_pair's_order": {"agree": 34, "disagree": 0, "too_close_to_tell": 2}, "mean_difference": 0.0511, "mean_absolute_difference_as_percent_of_the_mean_size": 10.0, "mean_absolute_difference_in_changes_between_members_as_percent_of_their_mean_size": 13.9}, "r²SCAN-D4 against ωB97M-V": {"on_each_member's_sign": {"agree": 8, "disagree": 1}, "on_each_pair's_order": {"agree": 32, "disagree": 1, "too_close_to_tell": 3}, "mean_difference": 0.108, "mean_absolute_difference_as_percent_of_the_mean_size": 22.4, "mean_absolute_difference_in_changes_between_members_as_percent_of_their_mean_size": 31.4}, "B2GP-PLYP-D3(BJ) against ωB97M-V": {"on_each_member's_sign": {"agree": 9, "disagree": 0}, "on_each_pair's_order": {"agree": 34, "disagree": 0, "too_close_to_tell": 2}, "mean_difference": 0.14, "mean_absolute_difference_as_percent_of_the_mean_size": 19.2, "mean_absolute_difference_in_changes_between_members_as_percent_of_their_mean_size": 18.3}, "CCSD(T) against ωB97M-V": {"on_each_member's_sign": {"agree": 8, "disagree": 0, "too_close_to_tell": 1}, "on_each_pair's_order": {"agree": 35, "disagree": 0, "too_close_to_tell": 1}, "mean_difference": 0.12, "mean_absolute_difference_as_percent_of_the_mean_size": 15.4, "mean_absolute_difference_in_changes_between_members_as_percent_of_their_mean_size": 17.1}}}, {"quantity": "the threshold at 0 K of dissociative ionisation, in eV", "methods_and_checks": ["A threshold is the least energy that an electron has to bring for the parts at rest, with no barrier or resonance calculated, and a negative one means that the step gives out energy. Single points in PySCF, in a triple-zeta basis with diffuse functions (quadruple zeta for CCSD(T)), on ωB97X-D3(BJ) structures, with a shared spin–orbit shift and, unless the value is vertical, zero-point energy. A member may never have been made. Each ion has the lowest form that any start reached. Other isomers weren't searched for, and may lie lower. The check that follows covers only the members that are marked as within it. On 16 measured thresholds of dissociative ionisation (of halomethanes, three hydrides and three carbonyls), ωB97M-V is off by a mean of 0.25 eV (2.1%), which passes the limit of 3% that was set beforehand, as do its trends."], "members": [{"member": "e⁻ + TiEtCl3 → TiEtCl2⁺ + Cl + 2 e⁻", "ωB97M-V": 11.8, "PBE0-D3(BJ)": 11.77, "r²SCAN-D4": 11.85, "B2GP-PLYP-D3(BJ)": 11.83, "CCSD(T)": 11.87}, {"member": "e⁻ + ZrEtCl3 → ZrEtCl2⁺ + Cl + 2 e⁻", "ωB97M-V": 11.85, "PBE0-D3(BJ)": 11.78, "r²SCAN-D4": 11.84, "B2GP-PLYP-D3(BJ)": 11.88, "CCSD(T)": 11.89}, {"member": "e⁻ + HfEtCl3 → HfEtCl2⁺ (rearranged) + Cl + 2 e⁻", "note": "HfEtCl2⁺ has 1 new Hf–C contact at a bonding distance (2.52 Å) and 1 new Hf–H contact at a bonding distance (2.15 Å). So this value isn't comparable with an intact ion's.", "ωB97M-V": 12.16, "PBE0-D3(BJ)": 12.08, "r²SCAN-D4": 12.16, "B2GP-PLYP-D3(BJ)": 12.17, "CCSD(T)": 12.17}, {"member": "e⁻ + VEtCl3 → VEtCl2⁺ + Cl + 2 e⁻", "note": "In the reference determinant of B2GP-PLYP-D3(BJ), VEtCl3 is a mixture of spins (⟨S²⟩ is 0.95, against 0.75 for a pure doublet), which makes B2GP-PLYP-D3(BJ) less sure. In the reference determinant of B2GP-PLYP-D3(BJ), VEtCl2⁺ is a mixture of spins (⟨S²⟩ is 1.01, against 0.75 for a pure doublet), which makes B2GP-PLYP-D3(BJ) less sure.", "ωB97M-V": 11.52, "PBE0-D3(BJ)": 11.48, "r²SCAN-D4": 11.52, "B2GP-PLYP-D3(BJ)": 11.55, "CCSD(T)": 11.49}, {"member": "e⁻ + TaEtCl3 → TaEtCl2⁺ (rearranged) + Cl + 2 e⁻", "note": "TaEtCl2⁺ has 1 new Ta–C contact at a bonding distance (2.44 Å) and 1 new Ta–H contact at a bonding distance (2.03 Å). So this value isn't comparable with an intact ion's.", "ωB97M-V": 11.35, "PBE0-D3(BJ)": 11.26, "r²SCAN-D4": 11.28, "B2GP-PLYP-D3(BJ)": 11.31, "CCSD(T)": 11.3}, {"member": "e⁻ + SiEtCl3 → SiEtCl2⁺ + Cl + 2 e⁻", "ωB97M-V": 11.91, "PBE0-D3(BJ)": 11.89, "r²SCAN-D4": 11.92, "B2GP-PLYP-D3(BJ)": 11.85, "CCSD(T)": 11.96}, {"member": "e⁻ + GeEtCl3 → GeEtCl2⁺ + Cl + 2 e⁻", "ωB97M-V": 11.53, "PBE0-D3(BJ)": 11.49, "r²SCAN-D4": 11.54, "B2GP-PLYP-D3(BJ)": 11.5, "CCSD(T)": 11.58}, {"member": "e⁻ + SnEtCl3 → SnEtCl2⁺ + Cl + 2 e⁻", "ωB97M-V": 11.42, "PBE0-D3(BJ)": 11.34, "r²SCAN-D4": 11.39, "B2GP-PLYP-D3(BJ)": 11.34, "CCSD(T)": 11.43}], "agreement": {"margin": 0.05, "all methods": {"on_each_member's_sign": {"agree": 8, "disagree": 0}, "on_each_pair's_order": {"agree": 23, "disagree": 0, "too_close_to_tell": 5}}, "PBE0-D3(BJ) against ωB97M-V": {"on_each_member's_sign": {"agree": 8, "disagree": 0}, "on_each_pair's_order": {"agree": 26, "disagree": 0, "too_close_to_tell": 2}, "mean_difference": -0.0562, "mean_absolute_difference_as_percent_of_the_mean_size": 0.5, "mean_absolute_difference_in_changes_between_members_as_percent_of_their_mean_size": 9.5}, "r²SCAN-D4 against ωB97M-V": {"on_each_member's_sign": {"agree": 8, "disagree": 0}, "on_each_pair's_order": {"agree": 26, "disagree": 0, "too_close_to_tell": 2}, "mean_difference": -0.005, "mean_absolute_difference_as_percent_of_the_mean_size": 0.2, "mean_absolute_difference_in_changes_between_members_as_percent_of_their_mean_size": 11.7}, "B2GP-PLYP-D3(BJ) against ωB97M-V": {"on_each_member's_sign": {"agree": 8, "disagree": 0}, "on_each_pair's_order": {"agree": 23, "disagree": 0, "too_close_to_tell": 5}, "mean_difference": -0.0137, "mean_absolute_difference_as_percent_of_the_mean_size": 0.3, "mean_absolute_difference_in_changes_between_members_as_percent_of_their_mean_size": 15.7}, "CCSD(T) against ωB97M-V": {"on_each_member's_sign": {"agree": 8, "disagree": 0}, "on_each_pair's_order": {"agree": 26, "disagree": 0, "too_close_to_tell": 2}, "mean_difference": 0.0188, "mean_absolute_difference_as_percent_of_the_mean_size": 0.3, "mean_absolute_difference_in_changes_between_members_as_percent_of_their_mean_size": 14.8}}}, {"quantity": "the threshold at 0 K of dissociative attachment, with the electron on what remains, in eV", "methods_and_checks": ["A threshold is the least energy that an electron has to bring for the parts at rest, with no barrier or resonance calculated, and a negative one means that the step gives out energy. Single points in PySCF, in a triple-zeta basis with diffuse functions (quadruple zeta for CCSD(T)), on ωB97X-D3(BJ) structures, with a shared spin–orbit shift and, unless the value is vertical, zero-point energy. A member may never have been made. Each ion has the lowest form that any start reached. Other isomers weren't searched for, and may lie lower. Thresholds of attachment aren't checked against measurements."], "members": [{"member": "e⁻ + TiEtCl3 → TiEtCl2⁻ (rearranged) + Cl", "note": "TiEtCl2⁻ has 1 stretched or broken Ti–H bond (3.30 Å). So this value isn't comparable with an intact ion's. ωB97M-V is 0.47 eV from CCSD(T) for this value, so the main value is unsure. CCSD(T) is unsure, since its triples move it by 0.75 eV for this value.", "ωB97M-V": 2.55, "PBE0-D3(BJ)": 2.77, "r²SCAN-D4": 3.21, "B2GP-PLYP-D3(BJ)": 3.01, "CCSD(T)": 3.02}, {"member": "e⁻ + ZrEtCl3 → ZrEtCl2⁻ (rearranged) + Cl", "note": "ZrEtCl2⁻ has 1 stretched or broken Zr–H bond (3.39 Å). So this value isn't comparable with an intact ion's. The triplet of ZrEtCl2⁻ lies too close to its singlet to be sure of its spin.", "ωB97M-V": 4.06, "PBE0-D3(BJ)": 4.14, "r²SCAN-D4": 4.19, "B2GP-PLYP-D3(BJ)": 4.16, "CCSD(T)": 3.99}, {"member": "e⁻ + HfEtCl3 → HfEtCl2⁻ + Cl", "ωB97M-V": 4.41, "PBE0-D3(BJ)": 4.47, "r²SCAN-D4": 4.6, "B2GP-PLYP-D3(BJ)": 4.42, "CCSD(T)": 4.23}, {"member": "e⁻ + VEtCl3 → VEtCl2⁻ (rearranged) + Cl", "note": "VEtCl2⁻ has 1 stretched or broken V–H bond (3.20 Å). So this value isn't comparable with an intact ion's. ωB97M-V is 0.46 eV from CCSD(T) for this value, so the main value is unsure. CCSD(T) is unsure, since its triples move it by 0.93 eV for this value. Its own record has more doubts.", "ωB97M-V": 1.09, "PBE0-D3(BJ)": 1.35, "r²SCAN-D4": 1.89, "B2GP-PLYP-D3(BJ)": 1.34, "CCSD(T)": 1.55}, {"member": "e⁻ + TaEtCl3 → TaEtCl2⁻ + Cl", "note": "The methods disagree on the spin of TaEtCl2⁻: the quartet is lower in PBE0-D3(BJ) and r²SCAN-D4, by up to 0.13 eV. The relaxed TaEtCl2⁻ is taken as the doublet in every method.", "ωB97M-V": 3.57, "PBE0-D3(BJ)": 3.73, "r²SCAN-D4": 3.77, "B2GP-PLYP-D3(BJ)": 3.65, "CCSD(T)": 3.44}, {"member": "e⁻ + SiEtCl3 → SiEtCl2⁻ + Cl", "ωB97M-V": 2.59, "PBE0-D3(BJ)": 2.64, "r²SCAN-D4": 2.7, "B2GP-PLYP-D3(BJ)": 2.62, "CCSD(T)": 2.58}, {"member": "e⁻ + GeEtCl3 → GeEtCl2⁻ + Cl", "ωB97M-V": 1.13, "PBE0-D3(BJ)": 1.23, "r²SCAN-D4": 1.23, "B2GP-PLYP-D3(BJ)": 1.2, "CCSD(T)": 1.18}, {"member": "e⁻ + SnEtCl3 → SnEtCl2⁻ + Cl", "ωB97M-V": 0.68, "PBE0-D3(BJ)": 0.74, "r²SCAN-D4": 0.74, "B2GP-PLYP-D3(BJ)": 0.62, "CCSD(T)": 0.66}], "agreement": {"margin": 0.05, "all methods": {"on_each_member's_sign": {"agree": 8, "disagree": 0}, "on_each_pair's_order": {"agree": 26, "disagree": 0, "too_close_to_tell": 2}}, "PBE0-D3(BJ) against ωB97M-V": {"on_each_member's_sign": {"agree": 8, "disagree": 0}, "on_each_pair's_order": {"agree": 26, "disagree": 0, "too_close_to_tell": 2}, "mean_difference": 0.124, "mean_absolute_difference_as_percent_of_the_mean_size": 4.9, "mean_absolute_difference_in_changes_between_members_as_percent_of_their_mean_size": 5.4}, "r²SCAN-D4 against ωB97M-V": {"on_each_member's_sign": {"agree": 8, "disagree": 0}, "on_each_pair's_order": {"agree": 26, "disagree": 0, "too_close_to_tell": 2}, "mean_difference": 0.281, "mean_absolute_difference_as_percent_of_the_mean_size": 11.2, "mean_absolute_difference_in_changes_between_members_as_percent_of_their_mean_size": 17.2}, "B2GP-PLYP-D3(BJ) against ωB97M-V": {"on_each_member's_sign": {"agree": 8, "disagree": 0}, "on_each_pair's_order": {"agree": 26, "disagree": 0, "too_close_to_tell": 2}, "mean_difference": 0.118, "mean_absolute_difference_as_percent_of_the_mean_size": 5.3, "mean_absolute_difference_in_changes_between_members_as_percent_of_their_mean_size": 10.5}, "CCSD(T) against ωB97M-V": {"on_each_member's_sign": {"agree": 8, "disagree": 0}, "on_each_pair's_order": {"agree": 26, "disagree": 0, "too_close_to_tell": 2}, "mean_difference": 0.0713, "mean_absolute_difference_as_percent_of_the_mean_size": 6.9, "mean_absolute_difference_in_changes_between_members_as_percent_of_their_mean_size": 16.3}}}]}